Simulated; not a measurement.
{"formula": "MnPS", "space_group": "P2_1/c", "property": "Bader charges", "method": {"name": "r²SCAN, with Bader's analysis of the density", "program": "our DFT code", "known_error": "In our tests on over 100 crystals, our DFT code's and VASP's mean charges of an element differed by 0.01 e in the median, and by about 0.3 e at most, in perchlorates, where our DFT code's match a calculation with all the electrons."}, "notes": ["A Bader charge is not an oxidation state: in a salt it's usually smaller, and in an alloy it also counts how the atoms share the space.", "Our own script averages the atoms' charges, and gives any maximum of the density on a bond between two like atoms of a non-metal or metalloid to those atoms.", "Electrons between the atoms, as in an electride, count as an atom's unless the density has a maximum there.", "The remaining notes are on the crystal's structure and ground state.", "r²SCAN can give a metal moments that are too large, or that the real one lacks, and can choose the wrong order."], "caution": "The crystal's structure or ground state is in some doubt; see the notes after the results.", "structure": {"cell": {"a": 5.818, "b": 5.666, "c": 5.722, "beta": 108.22}, "sites": [["Mn", "4e", 0.248, -0.0045, 0.2432], ["P", "4e", 0.3573, 0.6211, 0.1624], ["S", "4e", 0.1515, 0.1227, 0.8259]], "relaxed_in": "r²SCAN", "starting_structure": "a calculated one from the Alexandria database"}, "values": {"mean_charges_e": {"Mn": 0.96, "P": -0.2, "S": -0.76}, "mean_basin_volumes_Å3": {"Mn": 9.8, "P": 16.8, "S": 18.2}}, "ground_state": {"method": "r²SCAN", "program": "our DFT code", "energy_above_hull_meV_per_atom": 248, "magnetic_order": "antiferromagnetic"}, "notes_on_the_results": {"notes": ["The remaining notes are on the crystal's structure and ground state.", "Another structure of this formula, one built by analogy with a form of CoPS, in space group P2_13, lies 34 meV per atom below the crystal.", "The ground state's bands, in r²SCAN, touch or overlap only slightly, and that functional can close a real gap."]}, "run_times": {"this_property": ["Our DFT code, r²SCAN single point with Bader charges (24 atoms, 252 k-points, spin-polarised): 1.9 min on 16 vCPUs (AMD EPYC)."]}}